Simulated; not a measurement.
{"formula": "MgCdZn2Te4", "space_group": "I-42m", "property": "point defect", "of": {"defect": "Li on Cd's site"}, "method": {"name": "HSE06 supercell at one k-point, with the atoms held where r²SCAN+rVV10 left them after a search in PBEsol, and corrected for its size", "program": "VASP 6.6.1, with our DFT code for the band gap and the permittivities, and pydefect 0.10.1 for the correction", "known_error": "Only two deep acceptors' levels were checked, which were 0.06 and 0.13 eV deeper than measured; it binds localised holes less deeply than our study in r²SCAN, by up to 2 eV in the widest gaps."}, "notes": ["Charges from +1 to −1 were calculated, in a supercell of 48 atoms whose images lie 11.7 Å apart. There, at one mean-value k-point, away from Γ, VASP relaxed nine defect structures with PBEsol, and then, with r²SCAN+rVV10, the best at each charge that the defect held. A relaxation stops, often at its first step in the second functional, once it is predicted to gain under 4 meV more in the first or 8 meV in the second, and that gain is counted. One that runs out of steps may have up to 50 meV left. The size correction (after Kumagai and Oba) uses a static permittivity of 9.5 to 9.6 by axis.", "Only the nearest neighbours are listed, so longer bonds may be left out.", "A shallow level's depth isn't the hybrid's own, since the model takes its mass and permittivity from the study in r²SCAN.", "The remaining notes are on the crystal's structure and ground state.", "The gap in r²SCAN+rVV10 is typically 20 to 30% too narrow, by our tests.", "With spin–orbit coupling a gap in r²SCAN+rVV10 is usually too narrow, so it needn't be nearer the real one than the gap without."], "values": {"host_band_gap_eV": 2.24, "stable_charges": [0, -1], "further_charges_may_be_stable": true, "transition_levels": [{"charges": "0/-1", "above_valence_band_eV": 0.07, "below_conduction_band_eV": 2.17, "kind": "shallow acceptor"}]}, "structure": {"cell": {"a": 6.249, "c": 12.684}, "sites": [["Mg", "2a", 0, 0, 0], ["Cd", "2b", 0, 0, 0.5], ["Zn", "4d", 0, 0.5, 0.25], ["Te", "8i", 0.2469, 0.2469, 0.134]], "relaxed_in": "r²SCAN+rVV10", "starting_structure": "a calculated one from the Alexandria database"}, "ground_state": {"method": "r²SCAN+rVV10", "program": "our DFT code", "energy_above_hull_meV_per_atom": 17, "magnetic_order": "none"}, "notes_on_the_results": {"notes": ["VASP then ran HSE06 on two of the defect's structures and on the perfect cell, with the atoms held. Those are the states that were stable in r²SCAN or might become so, and the hybrid hasn't tested any other charge. The valence-band top is the perfect cell's highest level, moved by r²SCAN's step from its k-point to the true top, and the gap of 2.2 eV is HSE06's by our DFT code. These values leave out spin–orbit coupling, which narrows the ground state's gap by 0.27 eV.", "As the Fermi level rises through the gap, the defect's charge goes from 0 to −1. (0/−1) is shallow: no deeper state of its hole was found, and a hydrogen-like model with a calculated band mass of 0.5 free-electron masses binds it by roughly 0.074 eV. No positive state was found to be stable in the gap (but no starting structure put a second hole into the first one's distortion).", "Counting from the valence-band top, the study from r²SCAN+rVV10's energies, in the same gap, has (0/−1) at 0.14 eV. That study's energy at a charge of 0 isn't plain r²SCAN's, whose self-interaction tends to spread a carrier. The trapped hole's energy is taken from its orbital, as calculated in the same structure without that carrier.", "At a charge of −1, it has 4 Te at 2.72 Å, where Cd had 4 Te at 2.81 Å."]}, "run_times": {"this_property": ["Our DFT code, r²SCAN single point, 2 runs (8 atoms): 4 s (36 k-points) and 11 s (147 k-points) on 4 vCPUs.", "Our DFT code, r²SCAN single point with band energies, 2 runs (8 atoms, 36 k-points): 6 s (bands at 17 k-points) and 15 s (bands at 39 k-points) on 4 vCPUs (AMD EPYC).", "Our DFT code, HSE06 single point with band energies (8 atoms, 75 k-points, bands at 3 k-points): 95 s on 16 vCPUs (AMD EPYC).", "Our DFT code, r²SCAN single point with band energies (8 atoms, 75 k-points, bands at 4 k-points): 10 s on 4 vCPUs (AMD EPYC).", "Our DFT code, r²SCAN DFPT Γ-point phonons, permittivity and Born charges with their ground state (8 atoms, 75 k-points, 6×6×6 k-mesh for the density and further k-points of its own for the field's response): 44 s on 16 vCPUs (AMD EPYC).", "pydefect, finite-size charge corrections, 15 runs: 2 to 3 s each on 4 vCPUs (AMD EPYC), summing to 37 s.", "Its runs, timed or not, include those on the perfect crystal, and the semilocal search for the defect's structures."]}}